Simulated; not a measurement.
{"material": "amorphous Si₅₆B₃₂Mg₁₂ oxide", "nominal_atomic_percent": {"B": 11.76, "Mg": 4.41, "O": 63.24, "Si": 20.59}, "how_its_cells_were_made": "The learned potential PET-MAD-S 1.6 cooled 6 melts of about 102 atoms (starting temperature 4100 to 4400 K) at 110 to 120 K/ps, with its pressure corrected to DFT's, to 45% of their starting temperature, and then to 300 K in a few ps. VASP, in r²SCAN+rVV10 without spin, then relaxed each glass's atoms and volume at 0 K. Springs kept the hot anions from pairing. So fast a quench leaves more disorder than a real glass has, and the composition may really crystallise or unmix.", "caution": "Some of these results are doubtful; see the notes after them.", "cell": "Number 5 of 6. One cell's values scatter about the glass's.", "atoms_in_the_cell": {"B": 12, "Mg": 4, "O": 64, "Si": 21}, "structure": {"method": "A learned potential's quench, last relaxed in r²SCAN+rVV10 by our DFT code.", "cubic_cell_side_angstrom": 11.044, "positions_angstrom": {"B": [[1.76, 1.37, 1.46], [9.73, 0.91, 2.68], [4.44, 7.93, 6.31], [0.19, 1.28, 8.16], [10.27, 5.38, 3.32], [9.68, 8.43, 0.61], [6.76, 7.74, 6.27], [10.69, 2.34, 6.03], [1.3, 8.1, 0.48], [6.29, 3.42, 4.12], [2.5, 1.17, 10.19], [5.37, 8.36, 9.6]], "Mg": [[5.18, 3.02, 9.37], [5.44, 5.7, 10.31], [10.45, 8.27, 6.22], [10.13, 8.92, 3.07]], "O": [[9.25, 8.27, 10.34], [0.04, 2.38, 8.94], [8.29, 5.87, 10.66], [2.22, 0.31, 2.2], [5.31, 9.53, 8.92], [9.59, 2.46, 5.2], [1.54, 1.15, 0.15], [9.05, 5.6, 3.85], [5.34, 3.2, 3.17], [5.47, 1.23, 8.83], [8.89, 3.18, 10.71], [2.85, 0.15, 6.95], [10.7, 1.3, 6.9], [8.36, 4.94, 6.36], [10.73, 11.01, 2.97], [9.23, 9.11, 4.82], [8.04, 0.26, 5.83], [0.26, 6.28, 3.61], [10.44, 6.49, 6.84], [6.61, 4.72, 4.39], [4.34, 0.16, 4.73], [2.2, 4.58, 4.33], [7.47, 3.38, 1.81], [1.46, 2.53, 2.13], [1.62, 0.54, 4.73], [1.84, 5.15, 1.85], [5.33, 4.91, 0.98], [8.9, 8.67, 1.65], [2.76, 6.72, 8.08], [4.16, 4.72, 9.14], [3.2, 2.38, 5.48], [9.84, 1.8, 1.67], [2.96, 4.52, 6.76], [5.55, 10.71, 0.01], [0.88, 0.2, 8.61], [5.34, 2.27, 0.69], [1.42, 9.23, 3.48], [2.52, 9.24, 8.58], [1.47, 4.63, 8.87], [3.53, 8.54, 5.77], [0.72, 9.49, 6.6], [7.26, 8.96, 6.59], [2.82, 7.02, 3.48], [5.51, 7.33, 6.79], [0.04, 8.38, 0.97], [10.52, 4.33, 2.46], [0.69, 3.22, 5.94], [9.37, 4.62, 8.66], [4.17, 9.25, 3.01], [7.34, 7.02, 5.28], [3.35, 0.16, 9.99], [1.51, 7.56, 10.29], [6.51, 7.63, 9.96], [2.4, 8.35, 1.26], [7.62, 1.02, 0.72], [5.69, 0.35, 2.5], [8.27, 6.91, 8.23], [4.22, 7.67, 9.96], [6.93, 2.4, 4.78], [6.55, 9.73, 4.26], [2.58, 2.42, 9.6], [0.55, 3.79, 0.03], [8.6, 0.87, 3.42], [6.73, 4.22, 9.51]], "Si": [[5.81, 3.58, 1.64], [8.28, 1.54, 4.88], [5.19, 10.37, 3.64], [1.83, 5.77, 3.35], [4.94, 11.0, 9.56], [1.26, 10.85, 3.39], [7.87, 5.53, 4.96], [9.23, 5.74, 7.5], [6.05, 0.79, 1.01], [3.07, 0.78, 5.49], [8.45, 2.38, 0.98], [2.78, 8.49, 2.82], [1.7, 10.21, 7.58], [7.82, 9.79, 5.29], [2.89, 5.11, 8.25], [1.14, 3.29, 9.66], [2.23, 3.65, 5.64], [2.71, 7.82, 9.24], [8.12, 7.25, 9.81], [0.81, 3.93, 1.59], [8.28, 4.41, 9.86]]}}, "density": {"method": "The volume that VASP's r²SCAN+rVV10 gave after the learned potential's quench.", "known_error": "It was 4% from the measured density (root mean square) in 45 oxide glasses and dense films.", "g_per_cm3": 2.27}, "thermal_conductivity": {"method": "Calculated by the harmonic theory of Allen and Feldman, in r²SCAN+rVV10 without spin, by our plane-wave PAW DFT code. That relaxed the cell's atoms again at its volume, to 0.003 eV/Å, and found its force constants by perturbation theory, at 500 eV and Γ. They were interpolated to 4×4×4 wavevectors, with the long-ranged forces of the Born charges. A mode's diffusivity sums its couplings to the others by the heat flux, and we gave that sum's delta function a Gaussian's standard deviation of 1.6 meV, which is four spacings of the lower half of the modes. The modes have Bose–Einstein statistics, and the structure is frozen at every temperature. Anharmonicity, the long free paths of sound waves, any electrons' heat and a film's interfaces are left out.", "known_error": "It usually reads low, and it failed its check on films. For about 55 bulk oxide glasses at room temperature, it gave a median 0.8 of the measured value, and 0.65 to 1.1 for eight in ten. About a quarter of those were measured as diffusivities, which we multiplied by our own heat capacities. For 19 oxide and nitride films the median was 0.8 too, but that range was 0.5 to 1.6, and it predicted the changes between one laboratory's films no better than assuming none. In–Zn and In–Ga–Zn oxides read 0.45 to 0.75, and no oxide of Hf or Zr could be checked. Other temperatures are nearly unchecked, and the cold values can be much lower still, as Si₃N₄'s was at 100 K.", "at_300_k_w_per_m_k": 0.761, "along_x_y_and_z_at_300_k_w_per_m_k": [0.676, 0.866, 0.739], "by_temperature_w_per_m_k": {"100 K": 0.397, "150 K": 0.535, "200 K": 0.633, "250 K": 0.706, "300 K": 0.761, "400 K": 0.838, "500 K": 0.889, "600 K": 0.923}}, "dielectric_response": {"method": "Perturbation theory in r²SCAN+rVV10 by our DFT code, on a shifted 2×2×2 mesh, with the ions' part from the harmonic modes at Γ. One soft mode can dominate that part in a cell.", "known_error": "These weren't themselves checked against measurements. In 356 oxide cells both constants were a median 2% above those of a method in VASP, whose static constant erred by about 25% against measured oxides. That one was 1.6 to 1.8 times too high for five of nine films with much La or Zr, and only 0.4 to 0.6 of the four highest measured constants, those of Nb₂O₅, SrTa₂O₆, LaLuO₃ and a bismuth borate.", "electronic_dielectric_constant": 2.26, "static_dielectric_constant": 4.54, "mean_born_charges_e": {"B": 2.17, "Mg": 1.99, "O": -1.58, "Si": 3.2}}, "notes_on_the_results": {"caution": ["In this cell, as last relaxed in r²SCAN+rVV10 by our DFT code, boron has only two neighbours within 2 Å at 1 of 12 sites. The learned potential's fast quench often leaves such atoms, which a real glass needn't have. In r²SCAN+rVV10, cells with them typically have a harmonic mode at 1,800 to 2,100 cm⁻¹, which cells without them lack."]}, "run_times": ["r²SCAN+rVV10 relaxation, perturbation theory with a field and Allen–Feldman sums in our DFT code (101 atoms): 382 s on 16 vCPUs (AMD EPYC)."]}